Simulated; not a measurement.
{"formula": "Na2U2SiO8F2", "space_group": "I4_1/amd", "property": "Seebeck coefficient against doping and temperature", "of": {"carriers": "electrons"}, "method": {"name": "Boltzmann equation at a constant relaxation time, on HSE06's bands with spin–orbit coupling, as our own script fitted them to its levels and r²SCAN's", "program": "The DFT code and BoltzTraP2 26.3.1", "known_error": "In our only tests with gaps over 1 eV in r²SCAN, on three oxides and TiCoSb, whose gaps reach 2.2 eV, it fell short of all 14 measured coefficients, typically by a third. Our checks add no k-points between the lines that a note describes, so a value can occasionally be off by several times what they show, above all where many bands cross near an edge, as in a supercell."}, "notes": ["Each mass is that of one parabolic band with as many electrons and the same conductivity or Seebeck coefficient.", "While one sign of carrier conducts, the coefficient depends on how the relaxation time changes with energy, and not on its length. The second set of values has scattering in proportion to the density of states, which in doped crystals missed measurements by more, nearly always falling short, and sometimes had the wrong sign.", "Doping only moves the Fermi level in the static crystal's bands, which is crude at 10²¹ per cm³. Phonon drag and polarons are left out, and whether the crystal can be so doped or so heated isn't calculated.", "The remaining notes are on the crystal's structure and ground state.", "Where empty 5f levels set the gap, that in r²SCAN can be far narrower than a hybrid functional's, and we haven't tested it against measurement.", "With spin–orbit coupling a gap in r²SCAN is usually too narrow, so it needn't be nearer the real one than the gap without."], "caution": "Some of these results are doubtful; see the notes after them.", "structure": {"origin_choice": 2, "cell": {"a": 6.96, "c": 18.433}, "sites": [["Na", "8c", 0, 0, 0], ["U", "8e", 0, 0.25, 0.2014], ["Si", "4b", 0, 0.25, 0.375], ["O", "16h", 0, 0.0108, 0.7971], ["O", "16h", 0, 0.0732, 0.4324], ["F", "8e", 0, 0.25, 0.0815]], "relaxed_in": "r²SCAN", "starting_structure": "a measured one from the Crystallography Open Database"}, "values": {"net_doping_per_cm3": [1e+18, 1e+19, 1e+20, 1e+21], "seebeck_coefficient_microvolt_per_K": {"300 K": [-804, -606, -408, -215], "600 K": [-842, -643, -445, -244], "900 K": [-856, -658, -459, -258]}, "seebeck_coefficient_with_scattering_by_density_of_states_microvolt_per_K": {"300 K": [-713, -515, -319, -143], "600 K": [-805, -607, -409, -213], "900 K": [-835, -637, -438, -239]}, "seebeck_coefficient_by_axis_microvolt_per_K": {"a": {"300 K": [-809, -611, -413, -219], "600 K": [-844, -645, -447, -246], "900 K": [-858, -659, -460, -260]}, "c": {"300 K": [-717, -518, -320, -121], "600 K": [-778, -579, -380, -179], "900 K": [-808, -610, -411, -210]}}, "conductivity_over_relaxation_time_1e18_per_ohm_m_s": {"300 K": [0.0019, 0.019, 0.19, 1.7], "600 K": [0.0011, 0.011, 0.11, 1.1], "900 K": [0.00076, 0.0076, 0.075, 0.72]}, "conductivity_over_relaxation_time_by_axis_1e18_per_ohm_m_s": {"a": {"300 K": [0.0027, 0.027, 0.27, 2.5], "600 K": [0.0016, 0.016, 0.16, 1.5], "900 K": [0.0011, 0.011, 0.11, 1.1]}, "c": {"300 K": [0.00033, 0.0033, 0.032, 0.23], "600 K": [0.0001, 0.001, 0.01, 0.087], "900 K": [5.4e-05, 0.00054, 0.0054, 0.048]}}, "fermi_level_above_the_conduction_band_bottom_eV": {"300 K": [-0.18, -0.12, -0.06, 0.0], "600 K": [-0.42, -0.3, -0.19, -0.06], "900 K": [-0.68, -0.5, -0.32, -0.14]}, "conductivity_mass_in_electron_masses": {"300 K": [15, 15, 15, 16], "600 K": [25, 25, 25, 27], "900 K": [37, 37, 37, 39]}, "seebeck_mass_in_electron_masses": {"300 K": [11, 11, 11, 11], "600 K": [7.4, 7.4, 7.4, 7.0], "900 K": [5.5, 5.5, 5.5, 5.2]}, "highest_power_factor_over_relaxation_time_1e10_W_per_m_K2_s": {"300 K": 7.9, "600 K": 6.3, "900 K": 4.8}, "doping_at_that_power_factor_per_cm3": {"300 K": 1e+21, "600 K": 1e+21, "900 K": 1e+21}, "seebeck_coefficient_at_that_power_factor_microvolt_per_K": {"300 K": -215, "600 K": -244, "900 K": -258}, "gap_of_these_bands_eV": 3.87}, "ground_state": {"method": "r²SCAN", "program": "dft", "energy_above_hull_meV_per_atom": 0, "magnetic_order": "none"}, "notes_on_the_results": {"notes": ["Those differ slightly, which adds to the error of any difference between the runs, and can by itself fail a check.", "The electrons are so heavy that they may hop rather than move in bands, which the calculation assumes.", "The bands are r²SCAN's, corrected by a fit to HSE06's own levels at 44 k-points. Near the edges the fit misses a point that is left out of it by about 8 meV, on average.", "The bands have a gap of 3.87 eV, against a gap of 2.12 eV in r²SCAN with spin–orbit coupling. HSE06 places f bands only roughly, so these results would be unreliable if the narrow f bands of U lay near a band edge, which this calculation doesn't tell.", "Within 0.3 eV of their bottom, the conduction bands have minima at Γ (one valley), at the zone-boundary point k = (0, 0, 1) (one valley, 0.04 eV higher), at Γ (one valley, 0.06 eV higher), at the zone-boundary point k = (0, 0, 1) (one valley, 0.06 eV higher) and further off at other points. Here k is in the reciprocal axes of the conventional cell. Valleys with a barrier of under 15 meV between them count as one. Where two bands cross, the interpolation can make the crossing look like a valley.", "The electrons are so heavy that their band is probably the f band of U, so these values are unreliable.", "The sums count the calculated bands' states within 1.2 eV of the band edges, with BoltzTraP2's limit on the Fermi function's argument (fd._FD_XMAX) set to 60. For the second set, our script finds the mean squared velocity at each energy in bins of 0.005 meV, on up to eight randomly shifted k-meshes.", "BoltzTraP2 interpolated the bands from 182 k-points that symmetry leaves distinct, and misses further points near the edges by about 1 meV. The crystal's lattice planes lie up to 9.2 Å apart, so each k-point near a band edge was put on a line of 16 across the zone, at right angles to those planes. As a check, the sums were repeated with lines of half as many, and with a Fourier series that is smoother from one line to the next, each time with other random shifts. That changes the given tables of Seebeck coefficients and conductivities by 2% or less, with a coefficient's size taken as at least 86 μV/K and at most 500.", "The values without an axis are for grains of all orientations side by side. It can conduct under 5% as well along c as it does at best, so the coefficient there is of little use.", "The highest power factor is sought among the dopings of 10¹⁷ to 10²¹ per cm³ that give the coefficient the carriers' own sign, and leave the Fermi level within 0.5 eV of the gap. At 300, 600 and 900 K it is still rising at one of those limits."]}, "run_times": {"this_property": ["r²SCAN+SOC single point with band energies, 4 runs (30 atoms, 32 k-points): from 10 s (bands at 3 k-points) to 1.8 min (bands at 44 k-points) on 16 vCPUs, summing to 3.1 min.", "Gaussian-process model of a hybrid's correction to the bands, 4 runs: 1 to 2 s each on 4 vCPUs (AMD EPYC), summing to 7 s.", "HSE06+SOC single point with band energies, 6 runs (30 atoms, 9 k-points, light settings): from 5.8 min (bands at 5 k-points) to 38 min (bands at 9 k-points) on 32 vCPUs (Intel Xeon), summing to 97 min.", "r²SCAN+SOC single point with band energies, 3 runs (30 atoms, 32 k-points): from 18 min to 29 min (both of those: bands at 49 k-points) on 16 vCPUs (Intel Xeon), summing to 76 min.", "BoltzTraP2, band interpolation and Boltzmann transport, 3 runs (30 atoms, 23 bands): from 17 s to 21 s (both of those: 182 irreducible k-points) on 4 vCPUs (AMD EPYC), summing to 57 s.", "BoltzTraP2, band interpolation and search for valleys (30 atoms, 23 bands, 42 irreducible k-points): 2 s on 4 vCPUs (AMD EPYC).", "Together these used 73 vCPU-hours."]}}